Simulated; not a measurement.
{"formula": "EuMnSbF", "space_group": "P4/nmm", "property": "Mössbauer parameters", "of": {"nucleus": "151Eu"}, "method": {"name": "r²SCAN", "program": "dft", "known_error": "In our tests its isomer shifts missed 26 measured ones by 1.3 mm/s on average, of a range of 14."}, "notes": ["The parameters are for atoms at rest. Velocities are for the γ ray of 21.54 keV. The coupling is eQVzz, for the ground level's tabulated quadrupole moment Q of +903 mb (Stone, IAEA, INDC(NDS)-0833, 2021).", "The isomer shift is against EuF₃, from the density at the nucleus by a straight line that is fitted to the measured shifts of 26 sites. It spreads the shifts of Eu(II) about half as widely again as they are measured. For Eu(III) it has held only in oxides and a fluoride. Beside Cl and Br, r²SCAN left that ion partly divalent, and its shift 4 mm/s too low. We haven't compared this nucleus's calculated couplings with measured ones.", "Spin–orbit coupling is left out, which can move the gradients at and beside Eu and Sb. In our tests it moved some heavy elements' by next to nothing, and Bi's in Bi₂Se₃ by over half.", "The gradients are those of the magnetic state, whose order, uneven filling of the orbitals or slight distortion can give a site a gradient or an asymmetry that the structure's symmetry forbids.", "The remaining notes are on the crystal's structure and ground state.", "r²SCAN can make the volume of a compound of divalent Eu 5% too small.", "r²SCAN puts europium's filled 4f states too high, so the real gap may be much wider than r²SCAN's.", "With spin–orbit coupling a gap in r²SCAN is usually too narrow, so it needn't be nearer the real one than the gap without.", "r²SCAN can choose the wrong magnetic order, or give one to a crystal that really has none."], "caution": "The crystal's structure or ground state is in some doubt; see the notes after the results.", "structure": {"origin_choice": 2, "cell": {"a": 4.276, "c": 9.355}, "sites": [["Eu", "2c", 0.25, 0.25, 0.3578], ["Mn", "2a", 0.75, 0.25, 0], ["Sb", "2c", 0.25, 0.25, 0.818], ["F", "2b", 0.75, 0.25, 0.5]], "relaxed_in": "r²SCAN", "starting_structure": "a measured one from the Crystallography Open Database"}, "values": {"sites": {"Eu": {"isomer_shift_mm_per_s": -13.2, "quadrupole_coupling_mm_per_s": 7.62, "Vzz_1e21_V_per_m2": 6.06, "asymmetry": 0.22, "Vzz_axis": "along c"}}}, "ground_state": {"method": "r²SCAN", "program": "dft", "energy_above_hull_meV_per_atom": 0, "magnetic_order": "antiferromagnetic", "kind_of_order_is_decided_in_this_method": false}, "notes_on_the_results": {"notes": ["No hyperfine field is given, since in our tests at Eu and Gd its contact part was 3 to 8 times the whole measured field.", "The remaining notes are on the crystal's structure and ground state.", "The magnetic order is undecided, since the lowest states are too close to rank with confidence.", "In its magnetic order, a distortion strains the crystal by up to 0.2%, which is averaged out in the structure that is given."]}, "run_times": {"this_property": ["r²SCAN single point with electric field gradients (8 atoms, 216 k-points, spin-polarised): 95 s on 4 vCPUs (AMD EPYC)."]}}